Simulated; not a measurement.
{"formula": "Sc2Pd3Cu", "space_group": "P-3m1", "property": "electric field gradients and quadrupole couplings", "method": {"name": "r²SCAN", "program": "our DFT code", "known_error": "In our tests on 74 crystals, 83 quadrupole couplings of various elements lay typically 10% from the measured ones, and within 25% four times in five, though small ones can be far off."}, "notes": ["The gradients are for atoms at rest. Vzz is the tensor's principal value of largest size. A coupling is the size of eQVzz/h, for the isotope's tabulated quadrupole moment Q (Stone, IAEA, INDC(NDS)-0833, 2021). A site's number counts its element's sites in the structure's order."], "caution": "Some of these results are doubtful; see the notes after them.", "values": {"sites": {"Sc1": {"Vzz_1e21_V_per_m2": 0.68, "asymmetry": 0.0, "isotope": "45Sc", "quadrupole_coupling_size_MHz": 3.63, "highest_NQR_line_MHz": 0.777}, "Sc2": {"Vzz_1e21_V_per_m2": 1.54, "asymmetry": 0.0, "isotope": "45Sc", "quadrupole_coupling_size_MHz": 8.21, "highest_NQR_line_MHz": 1.76}, "Sc3": {"Vzz_1e21_V_per_m2": null}, "Pd1": {"Vzz_1e21_V_per_m2": 5.11, "asymmetry": 0.0, "isotope": "105Pd", "quadrupole_coupling_size_MHz": 81.6, "highest_NQR_line_MHz": 24.5}, "Pd2": {"Vzz_1e21_V_per_m2": 1.16, "asymmetry": 0.0, "isotope": "105Pd", "quadrupole_coupling_size_MHz": 18.5, "highest_NQR_line_MHz": 5.55}, "Pd3": {"Vzz_1e21_V_per_m2": -5.78, "asymmetry": 0.0, "isotope": "105Pd", "quadrupole_coupling_size_MHz": 92.2, "highest_NQR_line_MHz": 27.7}, "Cu": {"Vzz_1e21_V_per_m2": -0.65, "asymmetry": 0.0, "Vzz_axis": "along c (towards a neighbouring Pd)", "isotope": "63Cu", "quadrupole_coupling_size_MHz": 3.46, "highest_NQR_line_MHz": 1.73}}}, "structure": {"cell": {"a": 4.508, "c": 11.021}, "sites": [["Sc", "1a", 0, 0, 0], ["Sc", "1b", 0, 0, 0.5], ["Sc", "2d", "1/3", "2/3", 0.1872], ["Pd", "2c", 0, 0, 0.253], ["Pd", "2d", "1/3", "2/3", 0.4273], ["Pd", "2d", "1/3", "2/3", 0.9179], ["Cu", "2d", "1/3", "2/3", 0.669]], "relaxed_in": "r²SCAN", "starting_structure": "a calculated one from the Alexandria database"}, "ground_state": {"method": "r²SCAN", "program": "our DFT code", "energy_above_hull_meV_per_atom": 61, "magnetic_order": "none"}, "notes_on_the_results": {"notes": ["In 10²¹ V/m², Vzz comes out as +0.09 (asymmetry 0.00) at Sc3. That isn't given as a value, since it changes much with the k-points.", "By Löwdin's projections, Cu's d orbitals hold 9.78 electrons, and dxy + dx²−y² − (dxz + dyz)/2 − dz² is 0.00, with z along the axis of Vzz. These counts move charge from anions to cations, so they compare only between sites with like neighbours, and to about 0.03 electron. A positive imbalance makes Vzz more positive, but uneven p orbitals, which aren't counted, often outweigh it.", "The gradient at Pd1, Pd2 and Pd3 is what is left of large parts that cancel. In our repeats of gradients over 0.3 × 10²¹ V/m² that passed our other checks, our DFT code's and VASP's sizes differed by over a quarter at 3 of 36 sites of Pd and 12 of 55 of Pt.", "At Sc1, Sc2, Pd1, Pd2 and Pd3, a coarser mesh of k-points may change the gradient by up to a quarter, or by 0.04 × 10²¹ V/m² where it is small."]}, "run_times": {"this_property": ["Our DFT code, r²SCAN single point with electric field gradients (12 atoms, 1,125 k-points): 14 s on 16 vCPUs (AMD EPYC).", "Our DFT code, r²SCAN single point with electric field gradients (12 atoms, 605 k-points): 33 s on 4 vCPUs (AMD EPYC).", "Our DFT code, r²SCAN single point (12 atoms, 605 k-points): 42 s on 4 vCPUs (AMD EPYC).", "Together these used 8.7 vCPU-minutes."]}}